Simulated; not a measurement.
{"formula": "Rb3YbV2O8", "space_group": "P-3m1", "property": "relaxed structure and formation energy", "method": {"name": "r²SCAN", "program": "dft", "known_error": "On oxides and halides in our tests, it missed measured formation enthalpies by 0.07 eV per atom and volumes by 1% on average. Its competing phases and elements may have used any of our builds. Put on one zero, their energies agreed within 0.13 meV per atom in nine of ten, but about one magnetic run in fifty ended in another state."}, "notes": ["A learned potential took the relaxation's first steps, and DFT finished it. No distortion of lower symmetry was looked for, except any that an order of spins or orbitals brings, so the crystal may be unstable against one.", "The values with spin–orbit coupling rest on a further run, with no atom moved and the spins started along c. All the others leave it out.", "The hull is built from a list of measured and predicted phases of these elements, in the same method. Most of those were relaxed by a learned potential and then loosely by DFT, which in a few left the potential's cell as it was.", "In our tests the cohesive energies of 22 transition metals missed by 0.4 eV per atom on average, and a compound carries its elements' errors in proportion.", "A label such as Rb1 counts that element's sites, in the structure's order.", "The formation energy is relative to bcc Rb, fcc Yb, bcc V and O₂ molecules.", "Our list of phases has no other structure of this formula, so none was compared.", "r²SCAN binds trivalent Yb too weakly, by about 0.6 eV for each Yb atom beyond its usual error, and divalent YbCl₂ by 0.4, in our tests against measurement. It also puts Yb's filled 4f levels too high, which narrows the gap of a compound of divalent Yb or closes it.", "Beside the open 4f shell of trivalent Ce, Eu or Yb, the gap in r²SCAN usually opens at the 4f levels, and was 4 to 8 times too narrow in our tests on five oxides.", "With spin–orbit coupling a gap in r²SCAN is usually too narrow, so it needn't be nearer the real one than the gap without.", "r²SCAN can choose the wrong magnetic order, or give one to a crystal that really has none."], "caution": "Some of these results are doubtful; see the notes after them.", "values": {"formation_energy_eV_per_atom": -2.716, "energy_above_hull_meV_per_atom": 0, "cohesive_energy_eV_per_atom": 5.31, "band_gap_eV": 0.99, "gap_is_direct": false, "least_direct_gap_eV": 1.05, "density_g_per_cm3": 4.54, "volume_Å3_per_atom": 17.21, "magnetic_order": "ferromagnetic", "kind_of_order_is_decided_in_this_method": false, "net_moment_μB_per_formula_unit": 1.0, "formation_energy_with_spin_orbit_eV_per_atom": -2.725, "band_gap_with_spin_orbit_eV": 0.73, "dimensions_of_bonding": 3, "is_polar": false, "nearest_neighbours_Å": {"V–O": 1.65, "Yb–O": 2.22, "Rb–O": 2.73}, "neighbours": {"Rb1": "12 O (6 at 3.18 and 6 at 3.47 Å)", "Rb2": "10 O (1 at 2.73, 6 at 3.00 and 3 at 3.29 Å)", "Yb": "6 O at 2.22 Å [YbO₆ octahedron]", "V": "4 O (1 at 1.65 and 3 at 1.74 Å) [VO₄ tetrahedron]", "O1": "1 V at 1.65 Å and 4 Rb (1 at 2.73 and 3 at 3.47 Å)", "O2": "1 V at 1.74 Å, 1 Yb at 2.22 Å and 4 Rb (2 at 3.00, 1 at 3.18 and 1 at 3.29 Å)"}, "shortest_distances_of_other_pairs_Å": {"Rb–V": 3.44, "Rb–Yb": 3.78, "Yb–V": 3.92}, "lowest_mixture_of_other_formulas": [{"formula": "Rb5V3O10", "space_group": "P4_12_12", "share_of_atoms": 0.771, "formation_energy_eV_per_atom": -2.49, "structure_is_from": "the Materials Project"}, {"formula": "Yb2O3", "space_group": "Ia-3", "share_of_atoms": 0.143, "formation_energy_eV_per_atom": -3.469, "structure_is_from": "the Materials Project"}, {"formula": "YbVO4", "space_group": "I4_1/a", "share_of_atoms": 0.086, "formation_energy_eV_per_atom": -3.062, "structure_is_by_analogy": true}], "energy_above_that_mixture_meV_per_atom": -37}, "structure": {"cell": {"a": 5.965, "c": 7.821}, "sites": [["Rb", "1a", 0, 0, 0], ["Rb", "2d", "1/3", "2/3", 0.2999], ["Yb", "1b", 0, 0, 0.5], ["V", "2d", "1/3", "2/3", 0.7397], ["O", "2d", "1/3", "2/3", 0.9505], ["O", "6i", 0.175, 0.825, 0.6652]], "relaxed_in": "r²SCAN", "before_relaxation": {"source": "a calculated one from the Alexandria database", "space_group": "P-3m1", "cell": {"a": 6.098, "c": 7.982}, "sites": [["Rb", "1a", 0, 0, 0], ["Rb", "2d", "1/3", "2/3", 0.2979], ["Yb", "1b", 0, 0, 0.5], ["V", "2d", "1/3", "2/3", 0.7409], ["O", "2d", "1/3", "2/3", 0.9525], ["O", "6i", 0.1755, 0.8245, 0.6678]]}}, "notes_on_the_results": {"notes": ["The lowest orders that were compared lie within 1 meV per magnetic atom of each other, so in this method the crystal would order only below about 10 K, if at all, unless other pairs of spins couple more strongly.", "Through its 6 O, Yb shares corners with 6 V. Through its 4 O, V shares corners with 3 Yb. That count leaves out Rb.", "The relaxed crystal is itself among the listed phases, one built by analogy with a form of Rb₃ErV₂O₈.", "The magnetic order is undecided, since the lowest states are too close to rank with confidence.", "The band gap is indirect, from M to Γ. Both edges of the gap belong to the minority spin. The least direct gap within one spin lies at M."]}, "run_times": {"relaxation_and_ground_state": ["The learned potential PET-OMat, first guess at the structure, which DFT may not use (14 atoms): 16 s on 4 vCPUs (AMD EPYC).", "r²SCAN single point, 5 runs: from 8 s (14 atoms, 36 k-points, light settings) to 66 s (14 atoms, 36 k-points, spin-polarised) on 4 vCPUs (Intel Xeon), summing to 2.4 min.", "r²SCAN single point, 5 runs (spin-polarised): from 9 s (28 atoms, 32 k-points, light settings) to 34 s (28 atoms, 144 k-points) on 16 vCPUs, summing to 92 s.", "r²SCAN relaxation (14 atoms, 36 k-points, spin-polarised, 6 steps): 29 s on 4 vCPUs (Intel Xeon).", "r²SCAN relaxation (14 atoms, 100 k-points, spin-polarised, 2 steps): 11 s on 16 vCPUs (Intel Xeon).", "r²SCAN single point with band energies, 2 runs (14 atoms, 288 k-points, spin-polarised): 12 s (bands at 74 k-points) and 25 s (bands at 30 k-points) on 16 vCPUs.", "r²SCAN single point with band energies (14 atoms, 72 k-points, bands at 14 k-points, spin-polarised): 45 s on 4 vCPUs (Intel Xeon).", "r²SCAN+SOC single point with band energies, 2 runs (14 atoms, 72 k-points): 1.8 min (bands at 14 k-points) and 2.3 min (with a search for the band edges over many further k-points) on 16 vCPUs.", "Together these used 2.0 vCPU-hours."]}}